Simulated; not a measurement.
{"step": "Al(Me-amd)(CH3)* → Al(CH3)* + Me-amd*", "abbreviations": {"Me-amd": "N,N'-dimethylacetamidinate, C4H9N2"}, "face": "Ru(10-11)", "about": "Part of a network of reactions for the thermal atomic layer deposition of Ru on itself. The slab was cut from the crystal at rev-vdW-DF2's lattice (a = 2.711, c = 4.276 Å), and is 6.5 Å thick, with its lowest 50% of atoms held. In rev-vdW-DF2 its surface energy is 10% above that of the lowest face that was tried, (0001). In rev-vdW-DF2's tests of this slab with Cl, CO and an adatom, a finer k-mesh than the energies' moved an energy of adsorption by up to 0.02 eV (1.0%), a wider cell (where the site was the same) by 0.008 eV (0.4%), and more held layers by 0.09 eV (4.8%), where the percentages are of those energies' mean size.", "method": "Plane-wave PAW DFT in our DFT code. rev-vdW-DF2 made the structures and vibrations, from starts that learned potentials proposed, and r²SCAN+rVV10, optB88-vdW and RPBE are single points on those structures. optB88-vdW is close kin to rev-vdW-DF2, so their agreement shows little, and RPBE has no dispersion, so it binds large fragments too weakly. A star marks what is adsorbed. Each fragment is alone in its cell on a clean face, where a film that grows is crowded and rough. Energies are electronic, with no zero-point energy unless they say so. The slab is Ru56, with its lowest 28 atoms held, in a cell of 0.93 nm² by 25 Å, with a dipole correction. Its k-mesh is 2×2 shifted for structures and 3×3 for energies, which are extrapolated from a Gaussian smearing of 0.2 eV. Each energy had a search for lower electronic states. rev-vdW-DF2's also tested for a magnet, and the other methods have spin only where it found one. Wavenumbers are with the slab held still, so by the reduced mass the stretch of a bond to one of its atoms is too low, by up to about half where that atom is much the lighter. Reactants and products are each at their lowest found, and apart, from runs that aren't among those timed here. Atoms count as bonded within 1.22 times the sum of their covalent radii plus 0.1 Å, and hollows of different stacking aren't told apart.", "search": "The learned potential PET-MAD began 32 scans, and refined the lowest, which it also tried at 24 other places. Another learned potential climbed from 32 copies of the lowest tops. DFT tried 4 of the lowest paths, and a lower one may exist. Moves between sites and conformers are taken to be faster than the step. One calculator jumped between all these structures, which is the likely cause of any warning on its trajectory's energy.", "known_errors": ["Against 15 barriers of small molecules on Ru, Rh, Ir and NiAl, derived from measurements (three are those of functionals that match molecular beams, one of them RPBE), the mean absolute error was 0.41 eV (46% of the mean size) in rev-vdW-DF2, 0.50 (55%) in r²SCAN+rVV10, 0.35 (39%) in optB88-vdW and 0.16 (18%) in RPBE. On average rev-vdW-DF2 put the 7 from the gas 0.56 eV (77%) too low, the 5 splittings on the surface 0.29 eV (31%) too low and the 3 recombinations 0.28 eV (22%) too high. In rev-vdW-DF2, 29 differences between them of over 0.2 eV (0.87 on average) were 58% off, and 86% had the right sign. So rev-vdW-DF2 missed our pass mark (0.2 eV and 25%, with differences under 50% off and 85% right in sign). RPBE met it. Trends between faces are barely tested. No measured case had a halogen, a precursor or a large ligand, or was on Mo or a silicide.", "In all 26 whole reactions that were checked against tabulated enthalpies (of metal halides, carbonyls and RuO₄), all four methods put the way from the gaseous precursor to the film too far uphill, by a mean 1.6 to 1.9 eV a molecule (47% to 57% of the mean size). Their spread doesn't show this error, and how it's shared among the steps is unknown.", "A random 162 steps were searched again on PET-MAD alone, about three times as hard and from another seed. In rev-vdW-DF2 its top was over 0.1 eV lower (about 14% of a typical barrier) in 24, and that much higher in 11. Only 10 of the lower ones were converged saddles that lead to the products, and those were at most 0.5 eV lower.", "As a test of the program alone, VASP made r²SCAN+rVV10 single points on the same structures for 1099 steps of smaller fragments without spin. Its barriers differed from our DFT code's by a mean 0.004 eV (0.6% of their mean size), and by at most 0.03."], "outcome": "The top is a saddle that was converged on DFT's forces, with a negative curvature along its mode. DFT relaxations from its two sides gave the structures before and after it. Those could stop at 0.05 eV/Å, so either may be a shelf and no true minimum.", "top_above_the_reactants_eV": {"rev-vdW-DF2": 0.35, "r²SCAN+rVV10": 0.33, "optB88-vdW": 0.34, "RPBE": 0.4, "range": "0.07 eV, 20% of their mean size (0.02 eV without RPBE)"}, "reaction_energy_eV": {"rev-vdW-DF2": -0.32, "r²SCAN+rVV10": -0.37, "optB88-vdW": -0.27, "RPBE": -0.36, "range": "0.10 eV, 30% of their mean size (0.10 eV without RPBE)", "signs": "agree"}, "rates": {"about": "By transition-state theory, at kT/h over the highest in free energy of the top and the two sides, with no tunnelling, diffusion or count of equivalent paths. Where two fragments meet, a constant is per site, and is to be multiplied by both coverages. The adsorbate's atoms vibrate harmonically on a rigid slab, with imaginary modes and those under 50 cm⁻¹ raised to that, which understates the entropy of what is loosely bound.", "°C": [200, 300, 400], "forward": {"rev-vdW-DF2_zero_point_change_to_the_top_eV": -0.02, "rev-vdW-DF2_prefactor_over_the_top_at_300_°C_per_s": "4.6e+12", "log10_rate_constant_per_s": {"rev-vdW-DF2": [9.1, 9.8, 10.2], "r²SCAN+rVV10": [9.4, 10.0, 10.4], "optB88-vdW": [9.2, 9.9, 10.3], "RPBE": [8.6, 9.4, 9.9], "range": [0.8, 0.6, 0.5], "range_without_RPBE": [0.3, 0.2, 0.2]}}, "backward": {"rev-vdW-DF2_zero_point_change_to_the_top_eV": -0.01, "rev-vdW-DF2_prefactor_over_the_top_at_300_°C_per_s": "2.1e+12", "log10_rate_constant_per_s": {"rev-vdW-DF2": [5.2, 6.5, 7.4], "r²SCAN+rVV10": [5.0, 6.3, 7.2], "optB88-vdW": [5.9, 7.0, 7.8], "RPBE": [4.3, 5.7, 6.7], "range": [1.6, 1.3, 1.1], "range_without_RPBE": [0.9, 0.7, 0.6]}}}, "in_rev-vdW-DF2": {"apart": {"Al(Me-amd)(CH3)*": "Al to 4 Ru; N to 1 Ru; C to 1 Ru; N to 2 Ru", "Al(CH3)*": "Al to 4 Ru", "Me-amd*": "N to 2 Ru (×2); C to 2 Ru"}, "along_the_path": {"before": {"eV_against_the_top_on_the_structures_mesh": -0.3, "parting_Al1–N10_Å": 2.0, "bonded": "Al to 4 Ru; N to 1 Ru; C to 1 Ru; N to 2 Ru"}, "top": {"eV_against_the_top_on_the_structures_mesh": 0.0, "parting_Al1–N10_Å": 2.5, "bonded": "Al to 4 Ru; N to 1 Ru; N to 2 Ru"}, "after": {"eV_against_the_top_on_the_structures_mesh": -0.39, "parting_Al1–N10_Å": 3.15, "bonded": "Al to 4 Ru; N to 2 Ru (×2); C to 1 Ru"}}, "at_the_top": {"bonds_to_the_slab_Å": {"Al1–Ru(s)": [2.56, 2.59, 2.61, 2.64], "N10–Ru(s)": [2.17], "N16–Ru(s)": [2.13, 2.17]}, "own_bonds_Å": {"Al1–C2": 1.98, "Al1–N10": 2.5, "C6–N10": 1.47, "N10–C11": 1.34, "C11–C12": 1.51, "C11–N16": 1.39, "N16–C17": 1.49}, "bader_charge_e": 0.68, "bader_charges_e": {"Al1": 1.89, "C2": -0.69, "C6": 0.29, "N10": -1.15, "C11": 0.88, "C12": 0.02, "N16": -1.04, "C17": 0.29}, "work_function_eV": {"clean": 5.2, "with_it": 3.82}, "d_band_centre_of_the_bonded_atoms_when_clean_eV": -1.38, "largest_move_of_a_slab_atom_Å": 0.13, "wavenumbers_cm-1": "42i 75 83 93 101 131 144 173 181 184 190 213 225 239 251 256 323 350 412 493 525 592 612 616 638 781 927 988 1000 1054 1076 1084 1095 1119 1155 1274 1342 1350 1388 1389 1392 1398 1404 1413 1417 1424 1444 1453 2734 2903 2921 2926 2945 2970 2987 2991 2997 3007 3016 3053", "structure_Å": "Al1 0.00 0.00 1.63; C2 0.04 -0.19 3.60; H3 -0.44 -1.14 3.89; H4 1.08 -0.22 3.98; H5 -0.49 0.62 4.12; C6 2.23 2.37 2.63; H7 2.86 3.23 2.30; H8 2.79 1.44 2.46; H9 2.04 2.48 3.71; N10 0.98 2.29 1.86; C11 -0.03 3.07 2.24; C12 0.13 4.08 3.34; H13 0.07 3.60 4.33; H14 -0.64 4.85 3.28; H15 1.11 4.58 3.26; N16 -1.30 2.83 1.72; C17 -2.39 2.95 2.72; H18 -2.20 2.28 3.57; H19 -3.33 2.64 2.23; H20 -2.53 3.98 3.08; Ru(s) 1.16 -1.26 -0.27; Ru(s) 1.15 1.50 -0.16; Ru(s) -1.56 -1.29 0.02; Ru(s) -1.56 1.47 0.10; Ru(s) -1.51 4.21 0.06"}}, "run_times": ["a search for a fragment's poses with the learned potential PET-MAD (76 atoms): 503 s on 16 vCPUs (Intel Xeon).", "a search for a step's saddles with the learned potential PET-MAD (76 atoms): 1,200 s on 16 vCPUs (AMD EPYC).", "rev-vdW-DF2 search for a saddle and its ends in our DFT code, with the learned potential PET-MAD choosing the steps, 2 runs (76 atoms): 303 to 811 s each on 16 vCPUs (AMD EPYC).", "rev-vdW-DF2 relaxation of a slab in our DFT code (56 atoms): 27 s on 16 vCPUs (AMD EPYC).", "rev-vdW-DF2 single point on a slab in our DFT code, with a search for lower electronic states, 3 runs (56 to 76 atoms): 19 to 386 s each on 16 vCPUs (AMD EPYC).", "r²SCAN+rVV10 single point on a slab in our DFT code, with a search for lower electronic states, 2 runs (56 to 76 atoms): 107 to 392 s each on 16 vCPUs (AMD EPYC).", "optB88-vdW single point on a slab in our DFT code, with a search for lower electronic states, 2 runs (56 to 76 atoms): 53 to 68 s each on 16 vCPUs (AMD EPYC, Intel Xeon).", "RPBE single point on a slab in our DFT code, with a search for lower electronic states, 2 runs (56 to 76 atoms): 29 to 67 s each on 16 vCPUs (AMD EPYC, Intel Xeon).", "searches for saddles and their ends with a learned potential, and not DFT (76 atoms): 16 s on one shared H100.", "rev-vdW-DF2 force constants of an adsorbate by finite differences in our DFT code, 4 runs (76 atoms): 574 to 967 s each on 16 vCPUs (AMD EPYC, Intel Xeon)."]}